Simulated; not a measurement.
{"formula": "SrCd2F6", "space_group": "P-31m", "property": "refractive index and optical absorption", "method": {"name": "r²SCAN by independent particles, moved to HSE06's gap, without excitons, local fields, phonons or spin–orbit coupling", "program": "dft", "known_error": "In our tests on 54 crystals with direct gaps over 1.2 eV, it missed the refractive index measured below the gap by 3% on average, while Abbe numbers were about a quarter too high, and absorption near the edge was often only half the measured."}, "notes": ["The onsets rest on HSE06's gap, which is too narrow in such halides, and leave out excitons, which lower a real edge and so take back part of that error. In our tests on five, that gap lay from 1.5 eV under the measured edge of absorption to 0.3 above it.", "The remaining notes are on the crystal's structure and ground state.", "The gap of a halide in r²SCAN is typically 25 to 35% too narrow, by our tests."], "values": {"refractive_index_at_long_wavelengths": 1.47, "electronic_permittivity": 2.17, "refractive_index_at_589_nm": 1.48, "refractive_index_at_589_nm_by_polarisation": {"across c": 1.49, "along c": 1.47}, "birefringence_at_long_wavelengths": 0.022, "birefringence_at_589_nm": 0.023, "abbe_number": 76, "onset_of_direct_absorption_at_1_per_μm_eV": 6.84, "onset_above_band_gap_eV": 0.68, "onset_of_direct_absorption_at_10_per_μm_eV": 7.53, "direct_absorption_at_589_nm_per_μm": 0, "efficiency_of_an_ideal_solar_cell_0.5_μm_thick_by_direct_absorption_percent": 0.0}, "structure": {"cell": {"a": 5.825, "c": 5.083}, "sites": [["Sr", "1a", 0, 0, 0], ["Cd", "2d", "1/3", "2/3", 0.5], ["F", "6k", 0.345, 0, 0.2718]], "relaxed_in": "r²SCAN", "starting_structure": "a calculated one from the Alexandria database"}, "ground_state": {"method": "r²SCAN", "program": "dft", "energy_above_hull_meV_per_atom": 77, "magnetic_order": "none"}, "notes_on_the_results": {"notes": ["Every transition is moved up by 1.42 eV, which makes the least direct gap 6.47 eV, as in HSE06. The band gap in HSE06 is 6.16 eV, and without phonons nothing is absorbed between the two.", "The transition across r²SCAN's least direct gap, at Γ, is forbidden or nearly so: its Kane energy 2|p|²/m is under 0.01 eV. The first transition at that point whose mean Kane energy is 1 eV or more lies 0.49 eV higher.", "Direct absorption that is under 1 per μm, but can still matter in a thick piece, begins at the least direct gap of 6.47 eV.", "Some polarisation reaches 1 per μm at 6.78 eV, and at 6.94 eV all of them do, a spread of 0.16 eV. By axis, it is first reached at 6.78 eV across c and 6.94 eV along c.", "Up to 13 eV, the mean ε₂, smoothed by 0.1 eV, has peaks of 1.3 at 9.6 eV and 1.7 at 11.9 eV."]}, "run_times": {"this_property": ["HSE06 single point with band energies (9 atoms, 4×4×4 k-mesh, bands at 1 k-point): 14 s on 16 vCPUs (Intel Xeon).", "r²SCAN single point with independent-particle optics (9 atoms, 150 k-points, 82 bands, k·p interpolation between the k-points): 51 s on 4 vCPUs (Intel Xeon).", "r²SCAN single point with independent-particle optics (9 atoms, 150 k-points, 1 k-point for the optics, 25 empty bands): 13 s on 4 vCPUs (Intel Xeon).", "Together these used 8.0 vCPU-minutes."]}}